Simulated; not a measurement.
{"formula": "K2CaSi2O5(CO3)", "space_group": "P6_322", "property": "relaxed structure and formation energy", "method": {"name": "r²SCAN", "program": "dft", "known_error": "On oxides and halides in our tests, it missed measured formation enthalpies by 0.07 eV per atom and volumes by 1% on average. Its competing phases and elements may have used any of our builds. Put on one zero, their energies agreed within 0.13 meV per atom in nine of ten, but about one magnetic run in fifty ended in another state."}, "notes": ["A learned potential took the relaxation's first steps, and DFT finished it. No distortion of lower symmetry was looked for, except any that an order of spins or orbitals brings, so the crystal may be unstable against one.", "The hull is built from a list of measured and predicted phases of these elements, in the same method. Most of those were relaxed by a learned potential and then loosely by DFT, which in a few left the potential's cell as it was.", "A label such as O1 counts that element's sites, in the structure's order.", "Our list of phases has no other structure of this formula, so none was compared.", "The gap in r²SCAN is typically 20 to 30% too narrow, by our tests."], "values": {"formation_energy_eV_per_atom": -2.666, "energy_above_hull_meV_per_atom": 0, "cohesive_energy_eV_per_atom": 5.77, "band_gap_eV": 4.55, "gap_is_direct": true, "least_direct_gap_eV": 4.55, "density_g_per_cm3": 2.66, "volume_Å3_per_atom": 14.05, "magnetic_order": "none", "dimensions_of_bonding": 3, "is_polar": false, "nearest_neighbours_Å": {"C–O": 1.28, "Si–O": 1.58, "Ca–O": 2.3, "K–O": 2.7}, "neighbours": {"K": "9 O (3 at 2.70, 3 at 2.91 and 3 at 3.09 Å)", "Ca": "8 O (2 at 2.30 and 6 at 2.52 Å) [CaO₈ hexagonal bipyramid]", "Si": "4 O (1 at 1.58 and 3 at 1.65 Å) [SiO₄ tetrahedron]", "C": "3 O at 1.28 Å", "O1": "1 Si at 1.58 Å, 1 Ca at 2.30 Å and 3 K at 2.91 Å", "O2": "2 Si at 1.65 Å (146° apart) and 2 K at 3.09 Å", "O3": "1 C at 1.28 Å, 2 Ca at 2.52 Å and 2 K at 2.70 Å"}, "shortest_distances_of_other_pairs_Å": {"Si–Si": 3.15, "K–Si": 3.38, "K–Ca": 3.62, "Ca–Si": 3.88}, "lowest_mixture_of_other_formulas": [{"formula": "K2CaSi4O10", "space_group": "P-1", "share_of_atoms": 0.607, "formation_energy_eV_per_atom": -2.964, "structure_is_from": "OQMD"}, {"formula": "K2Ca(CO3)2", "space_group": "R-3m", "share_of_atoms": 0.393, "formation_energy_eV_per_atom": -2.175, "structure_is_from": "the Materials Project"}], "energy_above_that_mixture_meV_per_atom": -12}, "structure": {"cell": {"a": 5.035, "c": 17.917}, "sites": [["K", "4e", 0, 0, 0.1296], ["Ca", "2c", "1/3", "2/3", 0.25], ["Si", "4f", "1/3", "2/3", 0.0337], ["C", "2d", "1/3", "2/3", 0.75], ["O", "4f", "1/3", "2/3", 0.1216], ["O", "6g", 0.4037, 0, 0], ["O", "6h", 0.8138, 0.6276, 0.25]], "relaxed_in": "r²SCAN", "before_relaxation": {"source": "a calculated one from the Open Quantum Materials Database", "space_group": "P6_322", "cell": {"a": 5.018, "c": 17.807}, "sites": [["K", "4e", 0, 0, 0.1293], ["Ca", "2c", "1/3", "2/3", 0.25], ["Si", "4f", "1/3", "2/3", 0.0339], ["C", "2d", "1/3", "2/3", 0.75], ["O", "4f", "1/3", "2/3", 0.1227], ["O", "6g", 0.3938, 0, 0], ["O", "6h", 0.8154, 0.6308, 0.25]]}}, "notes_on_the_results": {"notes": ["Through its 8 O, Ca shares edges with 3 C, and corners with 6 Ca and 2 Si. Through its 4 O, Si shares corners with 1 Ca and 3 Si (Si–O–Si 146°). Through its 3 O, C shares edges with 3 Ca. That count leaves out K.", "The formation energy is relative to bcc K, fcc Ca, diamond Si, graphite and O₂ molecules.", "No moments survive from a start with parallel spins.", "The band gap is direct, at Γ. The valence bands are as high at A, to within 0.01 eV."]}, "run_times": {"relaxation_and_ground_state": ["The learned potential PET-MAD, first guess at the structure, which DFT may not use (28 atoms): 12 s on 4 vCPUs (Intel Xeon).", "r²SCAN single point (28 atoms, 50 k-points, spin-polarised): 39 s on 4 vCPUs (Intel Xeon).", "r²SCAN single point (28 atoms, 192 k-points): 12 s on 16 vCPUs (AMD EPYC).", "r²SCAN relaxation (28 atoms, 50 k-points, 5 steps): 8 s on 16 vCPUs (AMD EPYC).", "r²SCAN single point with band energies (28 atoms, 50 k-points, bands at 39 k-points): 14 s on 16 vCPUs (AMD EPYC).", "r²SCAN single point with band energies (28 atoms, 50 k-points, bands at 13 k-points): 32 s on 4 vCPUs (Intel Xeon).", "Together these used 15 vCPU-minutes."]}}